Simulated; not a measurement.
{"fragment": "Cl", "formula": "Cl", "covered_by": "Al*, 12 in the cell, or 13.2 a nm²", "face": "CoAl(110)", "about": "Part of a network of reactions for the thermal atomic layer deposition of CoAl on itself. The slab was cut from the crystal at rev-vdW-DF2's lattice (a = 2.839 Å), and is 6.2 Å thick, with its lowest 50% of atoms held and Al and Co outermost. It's the face that NiAl and RhAl have lowest in rev-vdW-DF2, and its surface energy is 5% above that of CoAl's own lowest, (210), at the middle of the film's range of chemical potentials. In rev-vdW-DF2's tests of this slab with Cl, CO and an adatom, a finer k-mesh than the energies' moved an energy of adsorption by up to 0.02 eV (0.8%), a wider cell (where the site was the same) by 0.006 eV (0.3%), and more held layers by 0.04 eV (1.9%), where the percentages are of those energies' mean size. The clean slab has no moment in rev-vdW-DF2, but r²SCAN+rVV10 has a magnetic state that is 41 meV an atom lower, which isn't used.", "method": "Plane-wave PAW DFT in our DFT code. rev-vdW-DF2 made the structures and vibrations, from starts that learned potentials proposed, and r²SCAN+rVV10, optB88-vdW and RPBE are single points on those structures. optB88-vdW is close kin to rev-vdW-DF2, so their agreement shows little. RPBE has no dispersion, so it binds large fragments too weakly, to the slab and to each other. A star marks what is adsorbed. Energies are electronic, with no zero-point energy unless they say so. PET-MAD ran with D3 dispersion. The slab is Al32Co32, with its lowest 32 atoms held, in a cell of 0.91 nm² by 22.5 Å, with a dipole correction. Its k-mesh is 2×2 shifted for structures and 3×3 shifted for energies, which are extrapolated from a Gaussian smearing of 0.2 eV. Each energy had a search for lower electronic states. rev-vdW-DF2's also tested for a magnet, and the other methods have spin only where it found one. In a bond or a structure the slab's atoms are marked (s) and the layer's (l), and z is from the slab's highest atom under the layer alone. Atoms count as bonded within 1.22 times the sum of their covalent radii plus 0.1 Å, and hollows of different stacking aren't told apart. Wavenumbers are with the slab held still, so by the reduced mass the stretch of a bond to one of its atoms is too low, by up to about half where that atom is much the lighter. The layer is held still too, so the stretch of a heavy atom's bond to one of its light atoms can be several times too low. The layer serves as the surface. Its atoms stay near their places in the lowest arrangement found in which all touch the slab, and none of the slab's moves by over about 1.8 Å. Each energy is taken against that layer alone. Whatever the equation names is added to the whole layer. Whether such a layer would form, or last at a process's temperature, isn't tested here.", "the_layer_alone_in_rev-vdW-DF2": {"copies_by_their_bonds": {"Al to 2 Al and 2 Co": 4, "Al to 1 Al and 2 Co": 4, "Al to 2 Al and 1 Co": 2, "Al to 2 Al": 2}, "contacts_of_bonding_length_between_copies": {"Al–Al": 30}}, "known_errors": ["Against 9 binding energies of H, O and small molecules on Ru, Rh and Ir, derived from measurements, the mean absolute error was 0.33 eV (29% of the mean size) in rev-vdW-DF2, 0.49 (43%) in r²SCAN+rVV10, 0.33 (29%) in optB88-vdW and 0.29 (25%) in RPBE. In rev-vdW-DF2, all of them were too strong. RPBE's error is mostly that of NH₃ and two alkanes, which it binds too weakly or not at all. In rev-vdW-DF2, 7 differences between them of over 0.2 eV (0.61 on average) were 25% off, and 100% had the right sign. So rev-vdW-DF2 missed our pass mark (0.2 eV and 25%, with differences under 50% off and 85% right in sign). Trends between faces are barely tested. No measured case had a halogen, a precursor or a large ligand, or was on Mo or a compound.", "That check is of clean faces. Among spectators only two values were checked, water's binding among O on Ru and CO's barrier to burning among O on Rh (with 0.44 of a layer, against the measured 0.5), and the mean absolute error was 0.18 eV (20% of the mean size) in rev-vdW-DF2, 0.33 (37%) in r²SCAN+rVV10, 0.18 (21%) in optB88-vdW and 0.27 (30%) in RPBE. These are too few for a pass.", "A lower arrangement may exist. A fragment that is no step's reactant has seldom had such a start.", "Of 161 random states and tops on covered faces, a search twice as long from another seed found one lower by over 0.1 eV for 29 (18%), by 1.12 eV at most, and only a higher one for 25. It found one for 1 of the 2 that had none.", "In 14 random cases with no spin in the narrower cells, VASP's r²SCAN+rVV10 gave the saddles' heights over their two ends within 0.008 eV of this program's on average (1.0% of their mean size), and 0.04 eV at worst."], "search": "The learned potential PET-MAD relaxed 32 starts. Another learned potential relaxed the lowest again, with more starts. DFT relaxed 2 of the proposed structures.", "reaction": "Cl(g) → Cl*", "its_energy_eV": {"covered": {"rev-vdW-DF2": -4.1, "r²SCAN+rVV10": -4.19, "optB88-vdW": -4.1, "RPBE": -3.59, "range": "0.60 eV, 15% of their mean size (0.09 eV without RPBE)", "signs": "agree"}, "clean": {"rev-vdW-DF2": -3.82, "r²SCAN+rVV10": -3.99, "optB88-vdW": -3.75, "RPBE": -3.24}}, "rise_from_the_clean_face_eV": {"rev-vdW-DF2": -0.28, "r²SCAN+rVV10": -0.2, "optB88-vdW": -0.35, "RPBE": -0.35, "range": "0.15 eV, 51% of their mean size (0.15 eV without RPBE)", "signs": "agree"}, "in_rev-vdW-DF2": {"bonded": "Cl to 2 Al", "bonded_on_the_clean_face": "Cl to 1 Al and 2 Co", "bonds_to_the_slab_Å": {"Cl1–Al(l)": [2.38, 2.38]}, "bader_charge_e": -0.9, "work_function_eV": {"the_layer_alone": 4.51, "with_it": 4.44}, "wavenumbers_cm-1": "98 143 204", "structure_Å": "Cl1 0.00 0.00 3.42; Al(l) 1.47 -1.06 1.89; Al(l) -1.49 1.04 1.89"}, "doubts": ["Some of these results are doubtful; see the notes after them."], "notes_on_the_results": {"doubts": ["Cl* moves distant atoms of the slab or the layer by up to 0.47 Å, so its energy may include a change of the face itself."]}, "run_times": ["a search for a fragment's layers with the learned potential PET-MAD (84 atoms): 1,540 s on 16 vCPUs (AMD EPYC).", "anneals by molecular dynamics, and relaxations with a learned potential, and not DFT (76 atoms): 123 s on one shared H100.", "relaxations with a learned potential, and not DFT, 2 runs (76 to 77 atoms): 1 to 5 s each on one shared H100.", "rev-vdW-DF2 relaxation of a slab in our DFT code, 7 runs (76 to 77 atoms): 30 to 67 s each on 16 vCPUs (AMD EPYC, Intel Xeon).", "rev-vdW-DF2 single point on a slab in our DFT code, with a search for lower electronic states, 3 runs (76 to 77 atoms): 20 to 778 s each on 16 vCPUs (AMD EPYC, Intel Xeon).", "a search for a fragment's poses with the learned potential PET-MAD (77 atoms): 78 s on 16 vCPUs (AMD EPYC).", "r²SCAN+rVV10 single point on a slab in our DFT code, with a search for lower electronic states, 2 runs (76 to 77 atoms): 101 to 159 s each on 16 vCPUs (AMD EPYC, Intel Xeon).", "optB88-vdW single point on a slab in our DFT code, with a search for lower electronic states, 2 runs (76 to 77 atoms): 25 to 27 s each on 16 vCPUs (AMD EPYC).", "RPBE single point on a slab in our DFT code, with a search for lower electronic states, 2 runs (76 to 77 atoms): 22 to 25 s each on 16 vCPUs (AMD EPYC).", "rev-vdW-DF2 force constants of an adsorbate by finite differences in our DFT code (77 atoms): 125 s on 16 vCPUs (Intel Xeon)."]}